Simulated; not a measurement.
{"formula": "LaY2TaO7", "space_group": "Cmcm", "property": "lattice thermal conductivity", "of": {"temperature_K": 600}, "method": {"name": "the phonons' Boltzmann equation with three-phonon, four-phonon and isotope scattering, and wave-like tunnelling between branches, on forces from r²SCAN", "program": "The DFT code, phono3py 4.13 and FourPhonon 1.3, with our own scripts for the force constants", "known_error": "In our test of r²SCAN near 300 K on 7 crystals with such strongly damped phonons, it was typically a factor of 1.4 from the measured value, and mostly too low."}, "notes": ["The crystal is taken as perfectly ordered, and any mixing of its elements on one kind of site, as in a solid solution, would usually lower the conductivity, and greatly if their masses differ widely.", "The conductivity is a mean over directions, for the perfect lattice as it is at 0 K, whether or not that survives to this temperature.", "The force constants were fitted to the forces in 64 randomly displaced supercells, with Born charges found by perturbation theory with r²SCAN.", "The strongest bonds set the cubic forces' share, which says little of a loosely held atom.", "The carriers' medians are weighted by the heat that each mode carries, and that of the free path needn't be the product of the other two. These medians follow whichever modes still carry the heat, so more scattering can raise them.", "Branches are counted from the lowest at each wavevector.", "The phonons' mesh has 250 wavevectors, and a listed mode's share of the heat is that of all its equivalent wavevectors together. The modes nearest Γ also stand for the longer waves that the mesh misses, so their shares, and those of the lowest frequencies, depend on the mesh.", "Tunnelling between branches is in the conductivity, and is left out of the shares of the heat and of the medians.", "Wavevectors q are in the reciprocal axes of the conventional cell.", "The values leave out spin–orbit coupling.", "The remaining notes are on the crystal's structure and ground state.", "In a wide-gap oxide of Ti, V, Nb, Ta, Mo or W, the gap in r²SCAN is typically 0 to 15% below the measured edge of absorption, by our tests."], "caution": "Some of these results are doubtful; see the notes after them.", "structure": {"cell": {"a": 7.535, "b": 10.581, "c": 7.6}, "sites": [["La", "4a", 0, 0, 0], ["Y", "8g", 0.2333, 0.266, 0.25], ["Ta", "4b", 0, 0.5, 0], ["O", "4c", 0, 0.1451, 0.25], ["O", "4c", 0, 0.4384, 0.25], ["O", "4c", 0, 0.8614, 0.25], ["O", "16h", 0.1919, 0.3741, 0.5317]], "relaxed_in": "r²SCAN", "starting_structure": "a guess, made by putting other elements into another crystal's structure, and relaxing or resizing it with learned potentials"}, "values": {"conductivity_W_per_m_K": 2.4, "conductivity_by_axis_W_per_m_K": {"a": 2.2, "b": 2.0, "c": 2.9}, "isotopically_pure_conductivity_W_per_m_K": 2.4, "conductivity_in_100_nm_grains_W_per_m_K": 2.0, "conductivity_by_axis_within_one_100_nm_grain_W_per_m_K": {"a": 1.9, "b": 1.7, "c": 2.5}, "frequency_below_which_heat_is_carried_in_100_nm_grains_cm-1": {"50%": 76, "90%": 344}, "percent_of_heat_by_the_lowest_three_branches_in_100_nm_grains": 53, "lattice_thermal_diffusivity_mm2_per_s": 0.84, "isochoric_heat_capacity_MJ_per_m3_K": 2.82, "heat_carriers": {"median_free_path_nm": 11, "median_speed_km_per_s": 3.1, "median_lifetime_ps": 2.7, "percent_of_heat_capacity_that_carries_half_the_heat": 0.58}, "frequency_below_which_heat_is_carried_cm-1": {"50%": 65, "90%": 300}, "percent_of_heat_by_frequency_cm-1": {"0 to 100": 67, "100 to 200": 19, "200 to 300": 4, "300 to 400": 3, "400 to 500": 2, "500 to 600": 2, "over 600": 3}, "percent_of_heat_by_branch": {"1": 23, "2": 22, "3": 16, "4": 4, "5": 2, "6": 1, "7 to 66": 32}, "modes_that_carry_the_most_heat": [{"branch": 3, "at": "q = (0, 1/5, 0)", "equivalent_wavevectors": 2, "frequency_cm-1": 40, "speed_km_per_s": 6.2, "lifetime_ps": 15, "percent_of_heat": 4.9}, {"branch": 1, "at": "q = (1/5, 0, 0)", "equivalent_wavevectors": 2, "frequency_cm-1": 32, "speed_km_per_s": 3.3, "lifetime_ps": 31, "percent_of_heat": 4.6}, {"branch": 3, "at": "q = (0, 0, 1/5)", "equivalent_wavevectors": 2, "frequency_cm-1": 59, "speed_km_per_s": 6.5, "lifetime_ps": 7.2, "percent_of_heat": 4.2}, {"branch": 2, "at": "q = (0, 1/5, 1/5)", "equivalent_wavevectors": 4, "frequency_cm-1": 38, "speed_km_per_s": 3.2, "lifetime_ps": 16, "percent_of_heat": 3.7}, {"branch": 1, "at": "q = (0, 0, 1/5)", "equivalent_wavevectors": 2, "frequency_cm-1": 31, "speed_km_per_s": 3.2, "lifetime_ps": 24, "percent_of_heat": 3.5}, {"branch": 2, "at": "q = (1/5, 1/5, 0)", "equivalent_wavevectors": 4, "frequency_cm-1": 38, "speed_km_per_s": 3.1, "lifetime_ps": 13, "percent_of_heat": 2.6}, {"branch": 1, "at": "q = (1/5, 1/5, 1/5)", "equivalent_wavevectors": 8, "frequency_cm-1": 48, "speed_km_per_s": 3.1, "lifetime_ps": 6.8, "percent_of_heat": 2.5}, {"branch": 2, "at": "q = (0, 1/5, 0)", "equivalent_wavevectors": 2, "frequency_cm-1": 24, "speed_km_per_s": 3.7, "lifetime_ps": 18, "percent_of_heat": 2.1}], "heat_capacity_weighted_anharmonic_linewidth_percent_of_frequency": 6.5, "cubic_forces_at_classical_thermal_displacements_percent_of_harmonic": 20, "four_phonon_percent_of_heat_carrying_phonons_scattering": 12, "tunnelling_percent_of_conductivity": 30}, "ground_state": {"method": "r²SCAN", "program": "dft", "energy_above_hull_meV_per_atom": 0, "magnetic_order": "none"}, "notes_on_the_results": {"notes": ["The conductivity would be 11% higher without four-phonon scattering, and unchanged in the relaxation-time approximation.", "Our own correction for the longest sound waves, which phono3py's mesh samples poorly, gives 12% of the conductivity.", "The grains' walls are taken to scatter every phonon. The conductivity in grains includes 0.71 W/(m K) of tunnelling, which was calculated again with the walls' scattering added to the modes' widths. The values by axis within one grain include tunnelling.", "Tunnelling isn't calculated again for the mean values without four-phonon scattering and with one isotope of each element, but is held at 0.71 W/(m K).", "By the fitted force constants, the lowest optical mode at Γ is 71 cm⁻¹, moving the atoms mostly along a, with 84% of its kinetic energy on La; and the lowest mode of the waves that double the cell, at q = (0, 0, 1/2), is 63 cm⁻¹, moving the atoms mostly along a, with 58% of its kinetic energy on La, 22% on Ta and 15% on Y. A mode can be low because its atoms are heavy, so these shares needn't show which atom is held most loosely.", "At 600 K its phonons are strongly damped. Heat then also shifts their frequencies, which is left out, and can change the value by a third or more.", "A separate calculation of its harmonic spectrum, by frozen waves, found no imaginary mode at its own wavevectors."]}, "run_times": {"this_property": ["Drawing of randomly displaced supercells: 2 s on 4 vCPUs (AMD EPYC).", "r²SCAN single point, 56 runs: from 10 s (110 atoms, 2 k-points) to 33 s (110 atoms, 2×2×2 k-mesh) on 16 vCPUs, summing to 15 min.", "r²SCAN single point, 12 runs: from 20 s to 25 s (both of those: 66 atoms, 4 k-points) on 4 vCPUs (AMD EPYC), summing to 4.6 min.", "r²SCAN DFPT permittivity and Born charges with their ground state (22 atoms, 36 k-points, further k-points of its own for the field's response): 17 s on 16 vCPUs (AMD EPYC).", "phono3py and FourPhonon, phonon Boltzmann transport with three-phonon scattering and randomly sampled four-phonon processes, after a fit of force constants to given forces (22 atoms, 250 three-phonon q-points): 5.6 min on 16 vCPUs (AMD EPYC).", "Together these used 5.9 vCPU-hours."]}}